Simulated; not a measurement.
{"formula": "Rb2SiAs2", "space_group": "Ibam", "property": "large polarons", "method": {"name": "r²SCAN+rVV10, by Fröhlich's model and Feynman's solution of it, from the band masses, the Born charges and the vibrations at Γ, with the response to a field in r²SCAN", "program": "dft", "known_error": "In our tests on six simple semiconductors and halides, the electrons' coupling lay within 20% of the value that follows from measurements in five (listed by Devreese, arXiv:cond-mat/0004497) and was half of it in CuCl (whose measured phonon we took from memory), and holes, edges of d or f bands and compounds of Pb, Bi or Po weren't tested."}, "notes": ["Spin–orbit coupling is left out. Where an edge is made of the levels of As, other than s levels, it can change that carrier's mass severalfold, and the other values change with the mass.", "Masses are in electron masses, at the polar phonons' energy from each band edge, and α is the Fröhlich coupling. The model leaves out short-range forces, which can trap a carrier whatever its α.", "Here k is in the reciprocal vectors of the cell that is given.", "The remaining notes are on the crystal's structure and ground state.", "The gap in r²SCAN+rVV10 is typically 20 to 30% too narrow, by our tests."], "caution": "Some of these results are doubtful; see the notes after them.", "structure": {"cell": {"a": 7.221, "b": 13.758, "c": 6.374}, "sites": [["Rb", "8j", 0.1618, 0.3549, 0], ["Si", "4a", 0, 0, 0.25], ["As", "8j", 0.162, 0.0966, 0]], "relaxed_in": "r²SCAN+rVV10", "starting_structure": "a calculated one from the Materials Project"}, "values": {"electron_frohlich_coupling": 1.77, "electron_polaron_binding_meV": 33, "electron_polaron_mass_m_e": 1.0, "hole_frohlich_coupling": 1.97, "hole_polaron_binding_meV": 37, "hole_polaron_mass_m_e": 1.3, "mean_longitudinal_polar_phonon_meV": 19}, "ground_state": {"method": "r²SCAN+rVV10", "program": "dft", "energy_above_hull_meV_per_atom": 0, "magnetic_order": "none"}, "notes_on_the_results": {"notes": ["ε∞ is 5.48 and ε₀ is 8.89, and 1/ε∞ − 1/ε₀, as a mean over directions, is 0.0699. The longitudinal polar modes that screen most lie between 10 and 48 meV. One mean stands for them only roughly.", "Electrons, at a point near k = (0, 0, 0.56): the conductivity mass is 0.70, and α uses ⟨√m⟩² = 0.80. Summed over the polar modes, α is 1.77, and with a mean phonon of 18 meV the length √(ħ/2mω) is 16.1 Å. The polaron is bound by 33.5 meV, and its mass is 1.0. With the band's anisotropy, the coupling is taken to add to the polaron's mass as α = 2.00 would in a round band. By direction and band, the masses run from about 0.42 to 2.3 or more, so one mass stands for them only roughly.", "Holes, at the zone-boundary point k = (0, 1, 0): the conductivity mass is 0.81, and α uses ⟨√m⟩² = 0.94. Summed over the polar modes, α is 1.97, and with a mean phonon of 18 meV the length √(ħ/2mω) is 14.9 Å. The polaron is bound by 36.8 meV, and its mass is 1.3. With the band's anisotropy, the coupling is taken to add to the polaron's mass as α = 2.24 would in a round band. By direction and band, the masses run from about 0.40 to 2.2 or more, so one mass stands for them only roughly.", "With so narrow a calculated gap, ε∞ and a light band's mass can be far off, and the polarons' values with them."]}, "run_times": {"this_property": ["r²SCAN+rVV10 finite-difference Γ-point phonons with their ground state (10 atoms, 48 k-points): 43 s on 16 vCPUs (AMD EPYC).", "r²SCAN DFPT permittivity and Born charges with their ground state (10 atoms, 48 k-points, further k-points of its own for the field's response): 40 s on 16 vCPUs (AMD EPYC).", "r²SCAN+rVV10 single point with band energies, 2 runs (10 atoms, 32 k-points): 7 s (bands at 56 k-points) and 10 s (bands at 105 k-points) on 16 vCPUs (AMD EPYC).", "Together these used 27 vCPU-minutes."]}}